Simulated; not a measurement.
{"formula": "Gd5Y3O12", "space_group": "I2_12_12_1", "property": "surface energy and band edges", "of": {"face": "(1 0 1)", "terminations": ["GdO3, with 2 Gd at 0.16 Å beneath it as cut", "GdO2, with Y2O at 0.24 Å beneath it as cut"]}, "method": {"name": "r²SCAN on a slab, with HSE06 for the band edges that are marked so", "program": "dft", "known_error": "Magnets with a gap are untested, and on ten faces of other crystals ionisation energies were on average 0.8 eV too low in r²SCAN and 0.4 eV off in HSE06, and up to 1.7 and 1.1 too low."}, "notes": ["The slab was started in the crystal's magnetic order, and no other was tried at the face.", "The band edges are the crystal's own, and leave out the face's states in the gap, which either side may hold.", "The moments are sizes, for each element's outermost atoms, however deep those lie. Each is within a sphere whose radius is about 0.4 of its atom's shortest bond, so a change in that bond at the face changes the value by that alone.", "The cut breaks 11.1 Gd–O (2.29 to 2.37 Å) and 3.7 Y–O (2.29 Å) bonds per nm², for the two new faces together.", "The slab's two sides differ, so its energy and stress are their means, and any pair of numbers is in the order of the terminations.", "The slab's atoms weren't shaken in DFT, so any distortion that orders the orbitals at the face may have been missed. In our tests with a U on six faces whose ions have a choice of orbitals, shaking lowered two surface energies, by 12 and 23%.", "The slab is bare and stoichiometric. A learned potential (PET-OMat, with Tb for Gd) chose its cut and starting positions, from which r²SCAN relaxed it, with its middle held. A reconstruction may have been missed.", "The remaining notes are on the crystal's structure and ground state.", "The gap in r²SCAN is typically 20 to 30% too narrow, by our tests.", "r²SCAN can choose the wrong magnetic order, or give one to a crystal that really has none."], "caution": "Some of these results are doubtful; see the notes after them.", "structure": {"cell": {"a": 10.723, "b": 10.728, "c": 10.736}, "sites": [["Gd", "4a", 0.0322, 0, 0.25], ["Gd", "4b", 0.25, 0.4686, 0], ["Gd", "4b", 0.25, 0.9676, 0], ["Gd", "4c", 0, 0.25, 0.0316], ["Gd", "4c", 0, 0.25, 0.5331], ["Y", "4a", 0.5329, 0, 0.25], ["Y", "8d", 0.2488, 0.2498, 0.7507], ["O", "8d", 0.1088, 0.3497, 0.8779], ["O", "8d", 0.1113, 0.1528, 0.3788], ["O", "8d", 0.1195, 0.1092, 0.6536], ["O", "8d", 0.1216, 0.3893, 0.1522], ["O", "8d", 0.1518, 0.3792, 0.6122], ["O", "8d", 0.1525, 0.1214, 0.1103]], "relaxed_in": "r²SCAN", "starting_structure": "a calculated one from the Materials Project", "slab": {"atoms": 120, "thickness_A": 22.8, "surface_cell": {"a": 9.29, "b": 9.29, "gamma": 70.5}}}, "values": {"mean_surface_energy_J_per_m2": 1.26, "ionisation_energy_eV": [4.79, 5.02], "electron_affinity_eV": [0.68, 0.91], "ionisation_energy_hse06_eV": [5.54, 5.78], "electron_affinity_hse06_eV": [0.23, 0.48], "filled_surface_states_above_valence_top_eV": 0.31, "empty_surface_states_below_conduction_bottom_eV": 0.61, "mean_tensile_surface_stress_averaged_over_directions_N_per_m": 0.3, "outer_atoms_move_out_from_slab_middle_A": [{"Gd": -0.16, "O": -0.09}, {"O": -0.07, "Gd": -0.17}], "moment_within_spheres_of_topmost_atoms_μB": [{"Gd": 6.77}, {"Gd": 6.77}], "their_moment_within_spheres_in_the_crystal_μB": [{"Gd": 6.85}, {"Gd": 6.85}]}, "ground_state": {"method": "r²SCAN", "program": "dft", "energy_above_hull_meV_per_atom": 0, "magnetic_order": "ferrimagnetic", "kind_of_order_is_decided_in_this_method": false}, "notes_on_the_results": {"notes": ["The lowest of the face's empty states lies only 1.29 eV under the lower of the two vacuum levels. If it's on that side, it may reach well outside the face.", "Another cut of this face gives 1.27 J/m², as the mean of its two sides.", "The remaining notes are on the crystal's structure and ground state.", "The magnetic order is undecided, since the lowest states are too close to rank with confidence."]}, "run_times": {"this_property": ["The learned potential PET-OMat, first guess at the structure, which DFT may not use (40 atoms): 17 s on 4 vCPUs (Intel Xeon).", "The learned potential PET-OMat, screening and relaxations of candidate slabs, 4 runs: from 82 s (at most 96 atoms, 1 face) to 5.1 min (at most 200 atoms, 7 faces) on 16 vCPUs (AMD EPYC), summing to 12 min.", "r²SCAN single point, 22 runs (spin-polarised): from 27 s (40 atoms, 36 k-points) to 12 min (160 atoms, 4 k-points, cell with vacuum) on 16 vCPUs, summing to 88 min.", "r²SCAN single point (40 atoms, 32 k-points, spin-polarised): 2.7 min on 4 vCPUs (Intel Xeon Platinum 8259CL).", "r²SCAN relaxation in a fixed cell, 9 runs (4 k-points, spin-polarised, cell with vacuum): from 70 s (80 atoms, 5 steps) to 8.3 min (160 atoms, 5 steps) on 16 vCPUs (AMD EPYC), summing to 32 min.", "r²SCAN relaxation in a fixed cell (240 atoms, 4 k-points, spin-polarised, cell with vacuum, 5 steps): 12 min on 32 vCPUs (Intel Xeon).", "r²SCAN single point with band energies (240 atoms, 4 k-points, bands at 14 k-points, spin-polarised, cell with vacuum): 25 min on 32 vCPUs (Intel Xeon).", "r²SCAN single point with band energies (40 atoms, 2×2×2 k-mesh, bands at 1 k-point, spin-polarised): 57 s on 4 vCPUs (AMD EPYC).", "r²SCAN single point with band energies, 5 runs (spin-polarised): from 22 s (40 atoms, 16 k-points, bands at 1 k-point) to 9.6 min (120 atoms, 9 k-points, bands at 14 k-points, cell with vacuum) on 16 vCPUs (AMD EPYC), summing to 35 min.", "HSE06 single point with band energies (40 atoms, 2×2×2 k-mesh, bands at 3 k-points, spin-polarised): 66 s on 32 vCPUs (AMD EPYC).", "HSE06 single point, 5 runs (spin-polarised, cell with vacuum): from 4.5 min (80 atoms, 4 k-points) to 6.8 min (160 atoms, 1 k-point) on 16 vCPUs (AMD EPYC), summing to 27 min.", "Together these used 73 vCPU-hours.", "These runs were for 5 cuts of its faces together."]}}